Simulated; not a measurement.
{"formula": "YbFeO3", "space_group": "Pnma", "property": "relaxed structure and ground state", "method": {"name": "r²SCAN+D3", "program": "dft", "in_general": "The crystal is relaxed with density functional theory in a plane-wave PAW code, using r²SCAN+D3, with spin. That is r²SCAN, a meta-GGA functional, with the D3(BJ) correction for dispersion forces. DFT starts from a learned potential's guess (PET-MAD or PET-OMat) where that lies near the starting structure, and from the starting structure too where the guess goes far. A few collinear magnetic orders are tried wherever a moment survives, and the relaxation keeps the starting symmetry unless such an order lowers it. All this is at 0 K, for perfectly ordered crystals, without zero-point energy, spin–orbit coupling or a Hubbard U. D3 adds an attraction between pairs of atoms, whose strength goes by their elements and their numbers of neighbours. It is used with Becke–Johnson damping and without its three-body term. D4 has one, but its pair terms differ too, since they depend on charges and have other fitted numbers. In the binding between layers, chains or molecules, that difference outweighed the triples in about half of 38 crystals that we compared. For some elements the pairs' strength can change abruptly with the number of neighbours, which put steps of up to 75 meV per atom in the energies of their measured crystals as we scaled the cells. Such steps turned up with Cr, Mn, Fe, Co, Ni, Ge, Mo, Tc, Ru, Pd, In, Sn, W, Re, Tl and Pb, though seldom with some of them.", "caveats": ["r²SCAN binds trivalent Yb too weakly, by about 0.6 eV for each Yb atom beyond its usual error, and divalent YbCl₂ by 0.4, in our tests against measurement. It also puts Yb's filled 4f levels too high, which narrows the gap of a compound of divalent Yb or closes it."]}, "notes": ["r²SCAN binds trivalent Yb too weakly, by about 0.6 eV for each Yb atom beyond its usual error, and divalent YbCl₂ by 0.4, in our tests against measurement. It also puts Yb's filled 4f levels too high, which narrows the gap of a compound of divalent Yb or closes it.", "The dispersion term of r²SCAN+D3 can change abruptly with an atom's number of neighbours. As we scaled measured crystals' cells, this put steps of up to 43 meV per atom in the energies of some with Fe. We didn't check this crystal or its elements' references for such a step. One could make its cell and energy wrong."], "values": {"volume_Å3_per_atom": 10.85, "density_g_per_cm3": 8.47, "formation_energy_eV_per_atom": -2.619, "band_gap_eV": 0.18, "least_direct_gap_eV": 0.21, "magnetic_order": "antiferromagnetic", "net_spin_moment_μB_per_formula_unit": 0.0, "largest_atomic_spin_moment_μB": 3.75}, "structure": {"cell": {"a": 5.551, "b": 7.511, "c": 5.205}, "sites": [["Yb", "4c", 0.0724, 0.25, 0.4783], ["Fe", "4a", 0, 0, 0], ["O", "4c", 0.457, 0.25, 0.6184], ["O", "8d", 0.1944, 0.5606, 0.6905]], "relaxed_in": "r²SCAN+D3", "starting_structure": "a measured one from the Crystallography Open Database", "before_relaxation": {"space_group": "Pnma", "cell": {"a": 5.557, "b": 7.57, "c": 5.233}, "sites": [["Yb", "4c", 0.0708, 0.25, 0.4806], ["Fe", "4a", 0, 0, 0], ["O", "4c", 0.4537, 0.25, 0.6169], ["O", "8d", 0.1923, 0.5599, 0.6886]]}}, "measured": ["Measured at an unlisted temperature: a = 5.557 Å, b = 7.570 Å and c = 5.233 Å (Marezio et al., Acta Crystallographica B 26, 2008, 1970; COD 2107089). The relaxed volume is 1.4% smaller. In the measured cell, the relaxed fractional coordinates put every atom within 0.02 Å of its measured place."], "notes_on_the_results": {"notes": ["Relaxed YbFeO₃: space group Pnma, 20 atoms in the primitive cell, 10.85 Å³ per atom, 8.47 g/cm³", "Neighbours: Yb has 8 O at 2.19 to 2.67 Å [1 more O at 3.17 Å]. Fe has 6 O (4 at 1.99 and 2 at 2.02 Å) [FeO₆ octahedron]. O1 has 2 Fe at 1.99 Å (141° apart) and 2 Yb at 2.19 and 2.26 Å. O2 has 2 Fe at 1.99 and 2.02 Å (143° apart) and 3 Yb (1 at 2.23, 1 at 2.44 and 1 at 2.67 Å). The shortest Yb–Fe distance is 3.03 Å, Yb–Yb 3.65 Å and Fe–Fe 3.76 Å.", "Formation energy: −2.619 eV per atom, from fcc Yb (space group Fm-3m), ferromagnetic bcc Fe (space group Im-3m) and O₂ molecules.", "Magnetism: undecided, since the lowest states are too close to rank with confidence. One has a net moment of 1.0 μB per formula unit, and the results here are for another, which is antiferromagnetic, with no net moment. Fe spins are opposed in all of the Fe–Fe pairs at 3.76 Å and in all at 3.80 Å. Yb spins are opposed in all of the Yb–Yb pairs at 3.65 Å and in all at 3.85 Å. The spins form (011) layers 1.0 to 1.2 Å apart, two up and two down. The pairs of Fe spins that O bridges at over 140° are Fe–O–Fe at 3.76 Å (141°) and 3.80 Å (143°), all opposed. The moments within atomic spheres, whose radii are about 0.4 of each atom's shortest bond and so grow with it, are Yb ±0.90, Fe ±3.75 μB.", "This is the lowest state found from 38 collinear starts. On the structure relaxed from parallel spins, rougher runs with fewer k-points give the states these energies in meV per Yb or Fe atom, by the share of pairs that are opposed: this order (all of Fe–Fe at 3.75 Å, all at 3.81 Å, all of Yb–Yb at 3.67 Å and all at 3.84 Å), −98; all of Fe–Fe at 3.75 Å, all at 3.81 Å, none of Yb–Yb at 3.67 Å and all at 3.84 Å, −98; all of Fe–Fe at 3.75 Å, all at 3.81 Å, all of Yb–Yb at 3.67 Å and none at 3.84 Å, −98; Fe opposed to Yb, −3.7; parallel, 0. With each relaxed and with the full k-points, this state lies 106 meV per Yb or Fe atom below parallel spins. The gap depends on the order: in r²SCAN+D3 and on the same k-points, the other state, with a net moment of 1.0 μB per formula unit, has a gap that is 0.06 eV narrower. The list leaves out further states, from −97 up.", "Band gap (r²SCAN+D3): 0.18 eV, indirect, from the zone-boundary point k = (0, 0.5, 0.5) to the zone-boundary point k = (0.5, 0, 0). The least direct gap is 0.21 eV, at the zone-boundary point k = (0, 0.5, 0.5). Here k is in the reciprocal axes of the conventional cell."]}, "run_times": {"this_calculation": ["r²SCAN+D3 single point, 5 runs (20 atoms): from 24 s (96 k-points, light settings) to 3.7 min (96 k-points, spin-polarised, light settings) on 4 vCPUs, summing to 12 min.", "r²SCAN+D3 single point, 39 runs (spin-polarised): from 39 s to 28 min (both of those: 20 atoms, 96 k-points, light settings) on 16 vCPUs, summing to 4.3 h.", "r²SCAN+D3 single point (20 atoms, 420 k-points, spin-polarised): 32 min on 32 vCPUs (AMD EPYC).", "r²SCAN+D3 relaxation, 4 runs (20 atoms, spin-polarised): from 3.3 min (200 k-points, 8 steps) to 31 min (200 k-points, 10 steps) on 16 vCPUs, summing to 50 min.", "r²SCAN+D3 relaxation, 4 runs (20 atoms, spin-polarised): from 19 min (200 k-points, 12 steps) to 77 min (192 k-points, 10 steps) on 32 vCPUs, summing to 3.5 h.", "r²SCAN+D3 single point, with its SCF unconverged (20 atoms, 96 k-points, spin-polarised, light settings): 10 min on 4 vCPUs (Intel Xeon).", "r²SCAN+D3 single point, with its SCF unconverged (20 atoms, 200 k-points, spin-polarised): 4.9 min on 16 vCPUs (AMD EPYC).", "r²SCAN+D3 relaxation, with its SCF unconverged, 5 runs (20 atoms, spin-polarised): from 3.2 min (96 k-points) to 7.4 min (420 k-points) on 16 vCPUs, summing to 28 min.", "r²SCAN+D3 single point with band energies, 2 runs (20 atoms, 200 k-points, spin-polarised): 8.2 min (bands at 30 k-points) and 9.7 min (bands at 182 k-points) on 16 vCPUs (AMD EPYC).", "s-dftd3, D3 dispersion energies at several volumes (20 atoms): 1 s on 4 vCPUs (Intel Xeon).", "Together these used 225 vCPU-hours."]}}